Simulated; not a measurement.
{"formula": "La2GaAl", "space_group": "P4/mmm", "property": "orbital make-up of the electronic states", "method": {"name": "r²SCAN, with Löwdin's projections of the states", "program": "our DFT code", "known_error": "In our tests on 61 crystals, our DFT code and VASP agreed within 0.05 eV on a centre and 1 point on a share nine times in ten, but another choice of orbitals often changes a share by 10 to 60% of itself, and typically moves a centre by 0.1 eV, or by 0.3 for an early metal's d and 0.7 for a metal's p."}, "notes": ["Our DFT code projects the states on free atoms' orbitals, made orthogonal by Löwdin's method, and our own script averages over energy, so counts and shares are approximate.", "A shell's centre is the mean energy of the middle 80% of its filled states, over all its element's atoms, and its marks are the means around their 10% and 90% points. Its count includes its share of the bonds, so a formally empty shell has one too.", "Energies are from the Fermi level, and states are counted down to −12 eV, or −17 for La 5d, Ga 4s, Ga 4p and Al 3p. A shell may have gaps between its marks, so its centre is a mean and needn't be a level. Weight in a distant band can pull a mark far out, and the centre too.", "Densities of states are of both spins, and are converged to about 5%, except beside narrow peaks and in dips. Those at the Fermi level are averaged over about 0.1 eV, so beside a steep edge they take in its tail.", "The rest of the states lies in shells that aren't named, such as most elements' outer s, or in no orbital, as between the atoms. Most metals' empty p shells aren't projected on, so their neighbours' counts and shares take in part of that weight.", "The d shell of La is wide enough to take in part of the neighbours' states, so its weight in the filled states and at the Fermi level can be too high.", "The f shell of La is empty in the free atom, so its count is mixed in from other states, and its weight in the filled states and at the Fermi level depends much on the projection."], "structure": {"cell": {"a": 3.788, "c": 7.602}, "sites": [["La", "2g", 0, 0, 0.2461], ["Ga", "1c", 0.5, 0.5, 0], ["Al", "1d", 0.5, 0.5, 0.5]], "relaxed_in": "r²SCAN", "starting_structure": "a calculated one from the Alexandria database"}, "values": {"filled_shells": {"La 5d": {"electrons_per_atom": 2.2, "centre_eV": -1.84, "lower_mark_eV": -5.3, "upper_mark_eV": -0.3}, "La 4f": {"electrons_per_atom": 0.2, "centre_eV": -0.98, "lower_mark_eV": -3.2, "upper_mark_eV": -0.2}, "Ga 4s": {"electrons_per_atom": 1.2, "centre_eV": -5.88, "lower_mark_eV": -6.6, "upper_mark_eV": -4.1}, "Ga 4p": {"electrons_per_atom": 1.9, "centre_eV": -1.43, "lower_mark_eV": -3.4, "upper_mark_eV": -0.4}, "Al 3p": {"electrons_per_atom": 1.9, "centre_eV": -1.43, "lower_mark_eV": -3.4, "upper_mark_eV": -0.4}}, "states_at_the_fermi_level_per_eV_per_atom": 0.34, "mean_states_per_eV_per_atom_in_ranges_from_the_fermi_level": {"−1.5 to 0 eV": 0.77, "−0.3 to 0 eV": 0.6, "0 to 0.3 eV": 0.27, "0 to 1.5 eV": 1.05}, "shares_at_the_fermi_level_percent": {"La 5d": 58, "Ga 4p": 14, "Al 3p": 13, "La 4f": 8, "Ga 4s": 2, "the rest": 5}, "states_at_the_fermi_level_per_eV_per_atom_of_its_element": {"La 5d": 0.4, "La 4f": 0.055, "Ga 4s": 0.034, "Ga 4p": 0.19, "Al 3p": 0.18}}, "ground_state": {"method": "r²SCAN", "program": "our DFT code", "energy_above_hull_meV_per_atom": 78, "magnetic_order": "none"}, "notes_on_the_results": {"notes": ["Within 1.5 eV of the Fermi level the density of states, per eV and atom and averaged over about 0.1 eV, is highest (2.16) at +0.95 eV. Within 1.5 eV of the Fermi level it is lowest (0.25) at +0.30 eV.", "The remaining notes are on the crystal's structure and ground state.", "Another structure of this formula, one from Alexandria in space group Amm2, lies 56 meV per atom below the crystal."]}, "run_times": {"this_property": ["Our DFT code, r²SCAN single point with density of states (4 atoms, 405 k-points, 2,601-point k-mesh for the density of states): 12 s on 4 vCPUs (AMD EPYC)."]}}